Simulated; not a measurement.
{"formula": "CsCl", "space_group": "Pm-3m", "property": "a first look at the phonon spectrum and its stability", "method": {"name": "harmonic phonons in a learned potential, starting from the crystal as relaxed in r²SCAN+rVV10", "program": "the learned potential PET-OMat", "settings": {"potential": "PET-OMat"}, "run_in": "PET-OMat", "by_quantity": ["standard entropy: PET-OMat, harmonic, on a structure that the potential relaxed and DFT didn't, at 298 K", "heat capacity: PET-OMat, harmonic, at constant volume, on a structure that the potential relaxed and DFT didn't, at 298 K", "highest phonon at Γ without LO–TO splitting: PET-OMat, harmonic, on a structure that the potential relaxed and DFT didn't"], "in_general": "The potential, and not DFT, relaxes the crystal. Force constants come from moving each atom in a supercell. A potential has no electric fields or spins, so the LO–TO splitting is missing. In PET-MAD, 14 of 217 non-magnetic crystals known at room temperature have imaginary modes, and nine in ten of the stable ones' entropies lie within 8% of measured ones (CRC Handbook; Robie and Hemingway, 1995). The potential gives the forces, and no DFT is run. Our own scripts relax the crystal, and find the force constants and frequencies at the calculated wavevectors. phonopy interpolates, and the scripts sum over its modes."}, "notes": ["Dispersion: every mode's frequency in cm⁻¹ along three lines from Γ, in the reciprocal axes of the conventional cell, up to the wave that doubles the primitive cell. A point with * is interpolated."], "values": {"has_no_imaginary_phonon_by_a_learned_potential": true, "lowest_optical_phonon_at_Γ_(negative_if_imaginary)_by_a_learned_potential_in_cm⁻¹": 74, "highest_phonon_at_Γ_without_the_LO_shift_by_a_learned_potential_in_cm⁻¹": 74, "lowest_phonon_among_the_waves_that_double_the_cell_(negative_if_imaginary)_by_a_learned_potential_in_cm⁻¹": 24, "most_imaginary_phonon_(negative_or_0_if_there_is_none)_by_a_learned_potential_in_cm⁻¹": 0, "top_of_the_phonon_spectrum_by_a_learned_potential_in_cm⁻¹": 143, "mean_phonon_frequency_by_a_learned_potential_in_cm⁻¹": 70, "ratio_of_the_lowest_phonon_gap's_upper_edge_to_its_lower_(1_if_there_is_no_gap)_by_a_learned_potential": 1, "zero-point_energy_by_a_learned_potential_in_meV_per_atom": 13.1, "vibrational_entropy_at_298_K_by_a_learned_potential_in_J/(K·mol_of_atoms)": 54.7, "harmonic_heat_capacity_at_298_K_by_a_learned_potential_in_J/(K·mol_of_atoms)": 24.7}, "structure": {"cell": {"a": 4.085}, "sites": [["Cs", "1a", 0, 0, 0], ["Cl", "1b", 0.5, 0.5, 0.5]], "relaxed_in": "r²SCAN+rVV10", "starting_structure": "a measured one from the Crystallography Open Database"}, "notes_on_the_results": {"notes": ["Harmonic phonons in the learned potential PET-OMat, which learned PBE, from moving each atom in a supercell at least 23 Å across. The potential itself relaxed the crystal, to 37.23 Å³ per atom (9% more than in r²SCAN+rVV10), and every value here is for that structure, which DFT didn't relax. The potential has no electric fields, so a polar insulator's LO–TO splitting is missing, and the top of its spectrum may be too low.", "Structure as PET-OMat, and not DFT, relaxed it: {\"group\": \"Pm-3m\", \"cell\": {\"a\": 4.207}, \"sites\": [[\"Cs\", \"1a\", 0, 0, 0], [\"Cl\", \"1b\", 0.5, 0.5, 0.5]]} Neighbours: Cs has 8 Cl at 3.64 Å [CsCl₈ cube]. Cl has 8 Cs at 3.64 Å.", "Stability: no mode is imaginary at the wavevectors that were calculated, and the interpolation finds none between them, though it can miss a weak instability to a uniform strain.", "At Γ the optical modes are at 74 (×3) cm⁻¹. The whole spectrum's top is 143 cm⁻¹.", "On the zone's boundary, where a wave doubles the cell, the lowest mode at each point is 24 cm⁻¹ at M, 30 cm⁻¹ at X and 56 cm⁻¹ at R. The softest has 100% of its kinetic energy on Cs. Cs moves furthest.", "The spectrum has no gap wider than 6 cm⁻¹.", "The mean frequency is 70 cm⁻¹. By element it is 48 for Cs and 93 for Cl. At 298 K the root-mean-square displacement along one axis is 0.194 Å for Cs and 0.186 Å for Cl.", "The zero-point energy is 13.1 meV per atom, and the vibrational free energy, with it, is −91 meV per atom at 298 K, −293 at 600 K and −620 at 1000 K. At 298 K the entropy is 54.7 and the heat capacity at constant volume 24.7 J/(K·mol of atoms), which is 99% of 3R. These leave out anharmonicity, thermal expansion and any part of the electrons or spins.", "Along (ζ, 0, 0), ζ = 0: 0 (×3), 74 (×3); ζ = 1/8*: 11 (×2), 29, 76 (×2), 110; ζ = 1/4: 21 (×2), 53, 73 (×2), 141; ζ = 3/8*: 27 (×2), 69 (×2), 71, 141; ζ = 1/2: 30 (×2), 71 (×2), 77, 136.", "Along (ζ, ζ, 0), ζ = 0: as above; ζ = 1/8*: 15, 25, 34, 78, 79, 125; ζ = 1/4: 24, 44, 56, 69, 90, 123; ζ = 3/8*: 25, 54, 61, 63, 99, 109; ζ = 1/2: 24, 58 (×2), 61, 103 (×2).", "Along (ζ, ζ, ζ), ζ = 0: as above; ζ = 1/8: 27 (×2), 37, 79 (×2), 134; ζ = 1/4: 44 (×2), 54, 90 (×2), 111; ζ = 3/8: 53 (×2), 55, 101 (×2), 102; ζ = 1/2: 56 (×3), 106 (×3)."]}, "run_times": {"this_calculation": ["The learned potential PET-OMat, relaxation, and finite-displacement phonons in a supercell (256 atoms, 12 displacements): 12 s on 4 vCPUs (AMD EPYC).", "phonopy, phonon spectrum and thermal properties from given force constants (2 atoms): 2 s on 4 vCPUs (AMD EPYC).", "phonopy, phonon dispersion from given force constants (2 atoms): 1 s on 4 vCPUs (AMD EPYC).", "Together these used 60 vCPU-seconds."]}}